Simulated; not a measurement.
{"formula": "AgAlCl5", "space_group": "C2/c", "property": "electric field gradients and quadrupole couplings", "method": {"name": "r²SCAN+rVV10", "program": "dft", "known_error": "In our tests on 74 crystals, none a known magnet or with a U, 83 quadrupole couplings lay typically 10% from the measured ones, but small ones can be far off, and in four salts with nearly degenerate d orbitals Fe's Mössbauer splittings were mostly 1.6 to 3 times too large."}, "notes": ["The gradients are for atoms at rest. Vzz is the tensor's principal value of largest size. A coupling is the size of eQVzz/h, for the isotope's tabulated quadrupole moment Q (Stone, IAEA, INDC(NDS)-0833, 2021). A site's number counts its element's sites in the structure's order.", "The gradients are those of the magnetic state, whose order, uneven filling of the orbitals or slight distortion can give a site a gradient or an asymmetry that the structure's symmetry forbids. Where it makes a site's atoms differ, the largest is given. An NQR line leaves out the hyperfine field of that order, which would split it.", "The remaining notes are on the crystal's structure and ground state.", "r²SCAN+rVV10 can choose the wrong magnetic order, or give one to a crystal that really has none."], "caution": "Some of these results are doubtful; see the notes after them.", "structure": {"cell": {"a": 9.049, "b": 10.161, "c": 8.642, "beta": 111.03}, "sites": [["Ag", "4a", 0, 0, 0], ["Al", "4e", 0, 0.3262, 0.25], ["Cl", "4e", 0, 0.8937, 0.25], ["Cl", "8f", 0.1398, 0.2031, 0.1477], ["Cl", "8f", 0.1647, 0.4366, 0.4441]], "relaxed_in": "r²SCAN+rVV10", "starting_structure": "a calculated one from the Alexandria database"}, "values": {"sites": {"Ag": {"Vzz_1e21_V_per_m2": -6.03, "asymmetry": 0.21}, "Al": {"Vzz_1e21_V_per_m2": -1.48, "asymmetry": 0.41, "isotope": "27Al", "quadrupole_coupling_size_MHz": 5.25, "highest_NQR_line_MHz": 1.53}, "Cl1": {"Vzz_1e21_V_per_m2": 23.2, "asymmetry": 0.46, "Vzz_axis": "along c", "isotope": "35Cl", "quadrupole_coupling_size_MHz": 45.8, "highest_NQR_line_MHz": 23.7}, "Cl2": {"Vzz_1e21_V_per_m2": -13.2, "asymmetry": 0.8, "Vzz_axis": "at 89° to its shortest bond (to Al)", "isotope": "35Cl", "quadrupole_coupling_size_MHz": 26.1, "highest_NQR_line_MHz": 14.4}, "Cl3": {"Vzz_1e21_V_per_m2": 12.4, "asymmetry": 0.26, "Vzz_axis": "towards a neighbouring Al", "isotope": "35Cl", "quadrupole_coupling_size_MHz": 24.4, "highest_NQR_line_MHz": 12.3}}}, "ground_state": {"method": "r²SCAN+rVV10", "program": "dft", "energy_above_hull_meV_per_atom": 32, "magnetic_order": "antiferromagnetic"}, "notes_on_the_results": {"notes": ["By Löwdin's projections, Cl1's p orbital along the axis of Vzz holds 1.58 electrons, and the two across it 1.92 each on average; Cl2's p orbital along the axis of Vzz holds 1.93 electrons, and the two across it 1.74 each on average; Cl3's p orbital along the axis of Vzz holds 1.69 electrons, and the two across it 1.90 each on average. These counts move charge from anions to cations, so they compare only between sites with like neighbours, and to about 0.03 electron. In our tests such counts followed large changes of a gradient, but not always those of about 10%.", "Where the asymmetry is near 1, Vzz's sign and axis say little.", "The remaining notes are on the crystal's structure and ground state.", "In r²SCAN+rVV10, a gap as narrow as this crystal's is often half the real one, or less."]}, "run_times": {"this_property": ["r²SCAN+rVV10 single point with electric field gradients (28 atoms, 60 k-points, spin-polarised): 79 s on 16 vCPUs (Intel Xeon).", "r²SCAN+rVV10 single point (28 atoms, 60 k-points, spin-polarised): 2.1 min on 16 vCPUs (Intel Xeon).", "Together these used 54 vCPU-minutes."]}}